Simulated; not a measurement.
{"formula": "CaVSeO6", "space_group": "P-31c", "property": "dielectric response", "method": {"name": "r²SCAN finite displacements for the vibrations and the Born charges, by forces and Berry phases, and HSE06 perturbation theory for the electronic permittivity, at 0 K, in its magnetic order and averaged over that order's domains", "program": "dft", "known_error": "In our tests of this method on magnetic insulators in which HSE06 gave a value, most of them with a U, the electronic permittivity was typically 5% from the measured one (12 crystals, whose mean errors reached 10%), and the static one typically 7% (15, many measured at room temperature, whose mean errors reached 21%)."}, "notes": ["Perturbation theory here doesn't take r²SCAN with spin, so the electronic permittivity is HSE06's, on the same structure.", "The indices and the reflectance, at normal incidence, hold well below the gap and above the vibrations, and the polarisability is by Clausius and Mossotti's relation. A single permittivity is a mean over directions, and the single index and the reflectance follow from the mean electronic permittivity. The principal indices are listed lowest first, and the birefringence is their spread.", "Tensors have x along a and y in the plane of a and b, and a Born tensor is that of the atom at its site's listed position, with a row for each direction of the field.", "The listed frequencies are harmonic, at Γ and transverse, with each degenerate set given once. Stability away from Γ wasn't calculated.", "The remaining notes are on the crystal's structure and ground state.", "r²SCAN can choose the wrong magnetic order, or give one to a crystal that really has none."], "caution": "Some of these results are doubtful; see the notes after them.", "values": {"static_permittivity": 13.1, "electronic_permittivity": 3.95, "ionic_permittivity": 9.19, "refractive_index": 1.99, "principal_refractive_indices": [1.745, 2.099, 2.099], "birefringence": 0.354, "reflectance_below_the_gap": 0.109, "electronic_polarisability_Å3_per_formula_unit": 12.6, "static_permittivity_tensor": [[15.9, 0, 0], [0, 15.9, 0], [0, 0, 7.67]], "electronic_permittivity_tensor": [[4.4, 0, 0], [0, 4.4, 0], [0, 0, 3.05]], "born_charges_e": [{"site": "Ca", "mean": 2.71, "tensor": [[2.44, 0.07, 0], [-0.07, 2.44, 0], [0, 0, 3.26]]}, {"site": "V", "mean": 3.86, "tensor": [[4.53, 0, 0], [0, 4.53, 0], [0, 0, 2.51]]}, {"site": "Se", "mean": 4.86, "tensor": [[6.06, 0, 0], [0, 6.06, 0], [0, 0, 2.46]]}, {"site": "O", "mean": -1.91, "tensor": [[-2.54, -0.46, 0.63], [-0.34, -1.81, -0.1], [0.33, -0.38, -1.37]]}], "infrared_active_frequencies_cm-1": [161, 177, 182, 197, 224, 291, 333, 364, 438, 525, 549, 570, 664, 688], "permittivity_that_each_adds": [0.06, 0.35, 1.84, 0.56, 0.0, 0.31, 2.7, 1.25, 1.3, 0.32, 0.17, 0.06, 0.27, 0.0], "other_optical_frequencies_cm-1": [79, 126, 179, 244, 278, 282, 321, 333, 335, 373, 448, 529, 556, 572, 619, 622, 695, 712, 713, 756], "highest_polar_longitudinal_frequency_cm-1": 763}, "structure": {"cell": {"a": 4.958, "c": 9.994}, "sites": [["Ca", "2b", 0, 0, 0], ["V", "2c", "1/3", "2/3", 0.25], ["Se", "2d", "2/3", "1/3", 0.25], ["O", "12i", 0.0164, 0.3907, 0.6464]], "relaxed_in": "r²SCAN", "starting_structure": "a calculated one from the Alexandria database"}, "ground_state": {"method": "r²SCAN", "program": "dft", "energy_above_hull_meV_per_atom": 140, "magnetic_order": "antiferromagnetic"}, "notes_on_the_results": {"notes": ["Of the 9.19 that the ions add to the mean permittivity, 2.70 comes from the vibration at 333 cm⁻¹ (kinetic energy 52% V and 45% O), 1.84 from that at 182 cm⁻¹ (83% Ca) and 1.30 from that at 438 cm⁻¹ (59% O and 32% Se). The lowest vibration that adds 0.1 or more is at 177 cm⁻¹ (39% Se, 37% V and 15% Ca), and adds 0.35. The polar vibrations' mean frequency, weighted by what each adds and taken over inverse squares, is 267 cm⁻¹.", "The lowest optical vibration's kinetic energy is 42% O, 36% Se and 22% V, and the highest one's 65% O, 20% V and 16% Se.", "Where the gap without exact exchange is narrow or closed, as it is here, HSE06's electronic permittivity can be far off.", "The structure's symmetry forbids piezoelectricity.", "For comparison, the crystal was relaxed again and calculated wholly in PBEsol, with a U of 2.4 eV on V. Its volume there is 0.2% smaller. Its gap on the k-mesh is then 1.17 eV. That gives a mean electronic permittivity of 4.90 and a static one of 14.6, with the lowest vibration at 77 cm⁻¹. That relaxation, and any run in PBEsol with phonons or Berry phases, count in this record's times, but not in its values.", "The remaining notes are on the crystal's structure and ground state.", "In its magnetic order, a distortion strains the crystal by up to 0.2%, which is averaged out in the structure that is given.", "Without a U, the gap in r²SCAN of a compound with moments on an open d shell can be several times too narrow."]}, "run_times": {"this_property": ["r²SCAN finite-difference Γ-point phonons with their ground state (36 atoms, 60 k-points, spin-polarised): 59 min on 16 vCPUs (Intel Xeon).", "r²SCAN single point with Berry-phase polarisation, 55 runs (36 atoms, 200 k-points, spin-polarised): 1.8 to 6.5 min each on 16 vCPUs, summing to 4.0 h.", "HSE06 single point (36 atoms, 24 k-points, spin-polarised): 2.4 min on 16 vCPUs (Intel Xeon).", "HSE06 DFPT permittivity and Born charges with their ground state (36 atoms, 24 k-points, further k-points of its own for the field's response, spin-polarised): 39 min on 32 vCPUs (Intel Xeon).", "PBEsol+U single point, 3 runs (36 atoms, spin-polarised): from 14 s (24 k-points) to 68 s (100 k-points) on 16 vCPUs (Intel Xeon), summing to 97 s.", "PBEsol+U search for the lowest filling of the orbitals (36 atoms, 9 k-points, spin-polarised, light settings): 3.0 min on 4 vCPUs (Intel Xeon).", "PBEsol+U relaxation (36 atoms, 24 k-points, spin-polarised, 6 steps): 40 s on 16 vCPUs (Intel Xeon).", "PBEsol+U single point with band energies, 3 runs (36 atoms, 100 k-points, spin-polarised): from 62 s (bands at 30 k-points) to 2.4 min (bands at 125 k-points) on 16 vCPUs (Intel Xeon), summing to 5.3 min.", "PBEsol+U DFPT Γ-point phonons, permittivity and Born charges with their ground state (36 atoms, 60 k-points, further k-points of its own for the field's response, spin-polarised): 6.3 min on 16 vCPUs (AMD EPYC).", "Together these used 104 vCPU-hours."]}}